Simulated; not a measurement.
{"material": "amorphous Si₇₀Al₂₂Ba₈ oxynitride with 44% N", "family": "silicate glasses and oxynitrides", "design": {"base": "Si", "second": "Ba", "second_percent": 8, "third": "Al", "third_percent": 22, "fourth": null, "fourth_percent": 0, "nitrogen": 44}, "nominal_atomic_percent": {"Al": 8.86, "Ba": 3.22, "N": 26.28, "O": 33.45, "Si": 28.18}, "method": "The learned potential PET-MAD-S 1.6 cooled 6 melts of about 102 atoms (starting temperature 3800 to 4200 K) at 85 to 93 K/ps, with its pressure corrected to DFT's, to 45% of their starting temperature, and then to 300 K in a few ps. r²SCAN+rVV10 then relaxed each glass's atoms and volume at 0 K. Springs kept the hot anions from pairing. So fast a quench leaves more disorder than a real glass has, and the composition may really crystallise or unmix. VASP then calculated the cells in r²SCAN+rVV10 at one k-point, without spin. A cell counts as relaxed if no force is over 0.15 eV/Å. A learned potential proposes how the ions follow a strain or a field, and directions in which it slides are pinned. That can leave one cell's modulus a fifth too high. The moduli are Voigt's averages, an upper bound. Neighbours are counted within 1.32 times the cation's usual distance to its three nearest anions, and their means are over the cations. The mean bond length averages each kind of bond's median. The formation energy is from the elements' crystals and molecules, whose runs had their own cutoff and k-meshes, with no correction. The electrons' responses are plain r²SCAN's. The spectrum is of independent electrons on a finer mesh, with the empty bands raised by HSE06's shift. Tauc's line is fitted where α is 30,000 to 200,000 per cm, and no gap is given where it ends well below the cells' lowest transitions. The index is at 633 nm, from ε∞ in a finite field, with that spectrum's dispersion.", "check_against_measurements": {"summary": "Against measurements on dense films and bulk glasses of oxides and oxynitrides, this method's mean error, and its root-mean-square error in a change, were: density 1% low and 5% (45 cases); Young's modulus 18% low and 21% (29 cases); index 1% high and 3% (34 cases); dielectric constant κ 3% low and 37% (76 cases); Tauc gap 13% low and 23% (31 cases, and 1 with no value). Over amorphous materials of all sorts, they were 1% high and 2% for 50 bond lengths, and 1% high and 13% for 53 coordination numbers. No formation energy or thermal conductivity was compared.", "properties": {"density": {"bar": "met", "least_change_taken_as_resolved": "12%"}, "Young's modulus": {"bar": "missed, with an error in a change of 21% (23% among films), against a bar of 11% and 64% for predicting no change", "least_change_taken_as_resolved": "26%"}, "refractive index": {"bar": "missed, with an error in a change of 4.1% among films, against a bar of 3.5% and 19% for predicting no change", "least_change_taken_as_resolved": "7%"}, "dielectric constant κ": {"bar": "missed, with an error in a change of 37% (45% among films), against a bar of 15% and 90% for predicting no change", "least_change_taken_as_resolved": "45%"}, "Tauc gap": {"bar": "missed, with an error in a change of 23%, against a bar of 9% and 39% for predicting no change", "least_change_taken_as_resolved": "26%"}, "mean bond length": {"bar": "missed, with an error in a change of 2.7% among films, against a bar of 2% and 22% for predicting no change", "least_change_taken_as_resolved": "4%"}, "mean coordination number": {"bar": "missed, with an error in a change of 13% (15% among films), against a bar of 10% and 69% for predicting no change", "least_change_taken_as_resolved": "17%"}}}, "density_g_per_cm3": {"mean": 3.175, "standard_error": 0.034, "cells": 6}, "youngs_modulus_gpa": {"mean": 145.367, "standard_error": 3.634, "cells": 6}, "refractive_index": {"mean": 1.787, "standard_error": 0.012, "cells": 4}, "static_dielectric_constant": {"mean": 7.977, "standard_error": 0.191, "cells": 4}, "tauc_gap_ev": {"mean": 4.954, "standard_error": 0.25, "cells": 4}, "mean_coordination": {"mean": 4.388, "standard_error": 0.027, "cells": 6}, "mean_bond_length_angstrom": {"mean": 1.91, "standard_error": 0.006, "cells": 6}, "formation_energy_ev_per_atom": {"mean": -2.163, "standard_error": 0.01, "cells": 6}, "reuss_lower_bound_on_youngs_modulus_gpa": 136.715, "neighbours": {"Al": {"N": {"number": 1.944, "median_distance_angstrom": 1.872}, "O": {"number": 2.185, "median_distance_angstrom": 1.801}}, "Ba": {"N": {"number": 3.053, "median_distance_angstrom": 3.027}, "O": {"number": 5.474, "median_distance_angstrom": 2.957}}, "N": {"Al": {"number": 0.656, "median_distance_angstrom": 1.872}, "Ba": {"number": 0.362, "median_distance_angstrom": 3.027}, "Si": {"number": 2.288, "median_distance_angstrom": 1.719}}, "O": {"Al": {"number": 0.578, "median_distance_angstrom": 1.801}, "Ba": {"number": 0.51, "median_distance_angstrom": 2.957}, "Si": {"number": 1.588, "median_distance_angstrom": 1.643}}, "Si": {"N": {"number": 2.128, "median_distance_angstrom": 1.719}, "O": {"number": 1.884, "median_distance_angstrom": 1.643}}}, "spectrum": {"note": "Near and below the gap it includes the defect states that so fast a quench leaves.", "photon_energy_ev": [4.0, 4.5, 5.0, 5.5, 6.0, 6.5, 7.0, 7.5, 8.0], "epsilon_2": [0.001, 0.015, 0.052, 0.165, 0.319, 0.544, 0.944, 1.38, 1.84]}, "notes_on_the_results": {"remarks": ["HSE06's highest filled and lowest empty levels at Γ, which may be a defect's, lie 3.59, 4.87, 4.09, 4.22 eV apart in the cells. It puts the six levels on each side of the gap 0.94 eV further apart, on average, than r²SCAN does.", "Tauc's line is fitted to the cells' mean r²SCAN spectrum of independent electrons, raised by that much, where α is 30,000 to 200,000 cm⁻¹. α first reaches 10,000 cm⁻¹ at 5.10 eV and 100,000 cm⁻¹ at 6.60 eV.", "The cells' own indices are 1.814, 1.778, 1.797, 1.761, and those cells' mean density is 3.162 g/cm³."]}, "run_times": ["melt and quench on the learned potential PET-MAD-S 1.6 (with VASP's single points, to correct its pressure), 6 runs (97 to 104 atoms): 5,340 to 6,027 s each on 4 vCPUs (AMD EPYC).", "r²SCAN+rVV10 relaxation in VASP, 6 runs (97 to 104 atoms): 294 to 1,222 s each on 16 vCPUs (AMD EPYC, Intel Xeon).", "r²SCAN response to a field in VASP, 4 runs (102 to 104 atoms): 667 to 1,796 s each on 16 vCPUs (AMD EPYC, Intel Xeon).", "r²SCAN+rVV10 force constants in VASP, 4 runs (102 to 104 atoms): 438 to 571 s each on 16 vCPUs (AMD EPYC, Intel Xeon).", "r²SCAN+rVV10 elastic constants in VASP, 6 runs (97 to 104 atoms): 753 to 1,281 s each on 16 vCPUs (AMD EPYC, Intel Xeon).", "HSE06 levels in VASP, 4 runs (102 to 104 atoms): 128 to 198 s each on 16 vCPUs (AMD EPYC, Intel Xeon).", "r²SCAN optical spectrum in VASP, 4 runs (102 to 104 atoms): 458 to 888 s each on 16 vCPUs (AMD EPYC, Intel Xeon)."]}